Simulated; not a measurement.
{"formula": "RaGdCuO2(BO3)", "space_group": "P4bm", "property": "relaxed structure and formation energy", "method": {"name": "r²SCAN", "program": "dft", "known_error": "On oxides and halides in our tests, it missed measured formation enthalpies by 0.07 eV per atom and volumes by 1% on average."}, "notes": ["DFT took every step of the relaxation. No distortion of lower symmetry was looked for, except any that an order of spins or orbitals brings, so the crystal may be unstable against one.", "The values with spin–orbit coupling rest on a further run, with no atom moved and the spins started along c. All the others leave it out.", "The hull is built from a list of measured and predicted phases of these elements, in the same method. Most of those were relaxed by a learned potential and then loosely by DFT, which in a few left the potential's cell as it was.", "In our tests the cohesive energies of 22 transition metals missed by 0.4 eV per atom on average, and a compound carries its elements' errors in proportion.", "A label such as O1 counts that element's sites, in the structure's order.", "Our list of phases has no other structure of this formula, so none was compared.", "Nearly all the compounds of Ra from which the hull is built are copies of like elements' compounds, so a missing competing phase is likelier than usual.", "Radium has no stable isotope, so this crystal is radioactive.", "r²SCAN can choose the wrong magnetic order, or give one to a crystal that really has none."], "caution": "Some of these results are doubtful; see the notes after them.", "structure": {"cell": {"a": 5.502, "c": 7.621}, "sites": [["Ra", "2a", 0, 0, 0], ["Gd", "2a", 0, 0, 0.4941], ["Cu", "2b", 0.5, 0, 0.2883], ["B", "2b", 0.5, 0, 0.7462], ["O", "2b", 0.5, 0, 0.9278], ["O", "4c", 0.1557, 0.6557, 0.6588], ["O", "4c", 0.253, 0.753, 0.2988]], "relaxed_in": "r²SCAN", "before_relaxation": {"source": "a guess, made by putting other elements into another crystal's structure, with its cell estimated from like compounds, by learned potentials and a fit to DFT's volumes", "space_group": "P4bm", "cell": {"a": 5.525, "c": 7.575}, "sites": [["Ra", "2a", 0, 0, 0], ["Gd", "2a", 0, 0, 0.4914], ["Cu", "2b", 0.5, 0, 0.2748], ["B", "2b", 0.5, 0, 0.7511], ["O", "2b", 0.5, 0, 0.9365], ["O", "4c", 0.1575, 0.6575, 0.6623], ["O", "4c", 0.252, 0.752, 0.2907]]}}, "values": {"formation_energy_eV_per_atom": -2.673, "energy_above_hull_meV_per_atom": 0, "cohesive_energy_eV_per_atom": 5.98, "band_gap_eV": 0.53, "gap_is_direct": false, "least_direct_gap_eV": 1.35, "density_g_per_cm3": 7.74, "volume_Å3_per_atom": 12.82, "magnetic_order": "antiferromagnetic", "kind_of_order_is_decided_in_this_method": false, "net_moment_μB_per_formula_unit": 0.0, "formation_energy_with_spin_orbit_eV_per_atom": -2.673, "band_gap_with_spin_orbit_eV": 0.52, "dimensions_of_bonding": 3, "is_polar": true, "nearest_neighbours_Å": {"B–O": 1.38, "Cu–O": 1.92, "Gd–O": 2.43, "Ra–O": 2.81}, "neighbours": {"Ra": "12 O (4 at 2.81, 4 at 2.99 and 4 at 3.33 Å)", "Gd": "8 O (4 at 2.43 and 4 at 2.45 Å)", "Cu": "5 O (2 at 1.92, 2 at 1.97 and 1 at 2.75 Å) [CuO₄ square; 2 more O at 3.07 Å]", "B": "3 O at 1.38 Å", "O1": "1 B at 1.38 Å, 1 Cu at 2.75 Å and 4 Ra at 2.81 Å", "O2": "1 B at 1.38 Å, 2 Gd at 2.43 Å and 2 Ra at 3.33 Å", "O3": "2 Cu at 1.92 and 1.97 Å (175° apart), 2 Gd at 2.45 Å and 2 Ra at 2.99 Å"}, "shortest_distances_of_other_pairs_Å": {"Gd–Cu": 3.17, "Ra–B": 3.36, "Ra–Cu": 3.52, "Ra–Gd": 3.77, "Ra–Ra": 3.89, "Gd–Gd": 3.89, "Cu–Cu": 3.89}, "lowest_mixture_of_other_formulas": [{"formula": "Ra2Cu(BO3)2", "space_group": "Pnma", "share_of_atoms": 0.611, "formation_energy_eV_per_atom": -2.53, "structure_is_by_analogy": true}, {"formula": "Gd2O3", "space_group": "Ia-3", "share_of_atoms": 0.278, "formation_energy_eV_per_atom": -3.722, "structure_is_from": "the Materials Project"}, {"formula": "CuO", "space_group": "C2/c", "share_of_atoms": 0.111, "formation_energy_eV_per_atom": -0.771, "structure_is_from": "the Materials Project"}], "energy_above_that_mixture_meV_per_atom": -8}, "notes_on_the_results": {"notes": ["Through its 12 O, Ra shares faces with 4 Ra, 2 Gd and 4 Cu, edges with 4 B, and corners with 4 Ra and 8 Gd. Through its 8 O, Gd shares faces with 2 Ra, edges with 4 Gd and 4 Cu, and corners with 8 Ra and 4 B. Through its 5 O, Cu shares faces with 4 Ra, edges with 4 Gd, and corners with 4 Cu (Cu–O–Cu 175°) and 1 B. Through its 3 O, B shares edges with 4 Ra, and corners with 4 Gd and 1 Cu.", "The formation energy is relative to bcc Ra, ferromagnetic hcp Gd, fcc Cu, α-rhombohedral B and O₂ molecules.", "The relaxed crystal is itself among the listed phases, one built by analogy with a form of BaGdCuBO₅.", "The magnetic order is undecided, since the lowest states are too close to rank with confidence.", "The band gap is indirect, from X to M. The least direct gap lies at X.", "Without a U, the gap in r²SCAN of a compound with moments on an open d shell can be several times too narrow."]}, "run_times": {"relaxation_and_ground_state": ["r²SCAN single point, 8 runs (18 atoms, spin-polarised): from 65 s (36 k-points) to 4.2 min (180 k-points, light settings) on 4 vCPUs (Intel Xeon), summing to 17 min.", "r²SCAN single point, 11 runs (spin-polarised): from 21 s (18 atoms, 108 k-points, light settings) to 2.0 min (18 atoms, 392 k-points) on 16 vCPUs, summing to 13 min.", "r²SCAN relaxation, 4 runs (18 atoms, 245 k-points, spin-polarised): from 2.0 min to 6.3 min (both of those: 9 steps) on 16 vCPUs, summing to 14 min.", "r²SCAN single point with band energies, 3 runs (18 atoms, spin-polarised): from 62 s (245 k-points, bands at 61 k-points) to 4.5 min (245 k-points, bands at 189 k-points) on 16 vCPUs, summing to 6.6 min.", "r²SCAN+SOC single point with band energies (18 atoms, 72 k-points, bands at 13 k-points): 11 min on 16 vCPUs (Intel Xeon).", "Together these used 13 vCPU-hours."]}}